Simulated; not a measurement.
{"formula": "Sr2SnGe", "space_group": "P2_1/m", "property": "orbital make-up of the electronic states", "method": {"name": "r²SCAN, with Löwdin's projections of the states", "program": "our DFT code", "known_error": "In our tests on 61 crystals, our DFT code and VASP agreed within 0.05 eV on a centre and 1 point on a share nine times in ten, but another choice of orbitals often changes a share by 10 to 60% of itself, and typically moves a centre by 0.1 eV, or by 0.3 for an early metal's d and 0.7 for a metal's p."}, "notes": ["Our DFT code projects the states on free atoms' orbitals, made orthogonal by Löwdin's method, and our own script averages over energy, so counts and shares are approximate.", "A shell's centre is the mean energy of the middle 80% of its filled states, over all its element's atoms, and its marks are the means around their 10% and 90% points. Its count includes its share of the bonds, so a formally empty shell has one too.", "Energies are from the Fermi level, and states are counted down to −17 eV. A shell may have gaps between its marks, so its centre is a mean and needn't be a level. Weight in a distant band can pull a mark far out, and the centre too.", "Densities of states are of both spins, and are converged to about 5%, except beside narrow peaks and in dips. Those at the Fermi level are averaged over about 0.1 eV, so beside a steep edge they take in its tail.", "The rest of the states lies in shells that aren't named, such as most elements' outer s, or in no orbital, as between the atoms. Most metals' empty p shells aren't projected on, so their neighbours' counts and shares take in part of that weight.", "The empty d shell of Sr is projected on for the shares, and not for the counts.", "The d shell of Sr is wide enough to take in part of the neighbours' states, so its weight at the Fermi level can be too high.", "These states are calculated without spin–orbit coupling, which would split Sn 5p."], "values": {"filled_shells": {"Sn 5s": {"electrons_per_atom": 1.6, "centre_eV": -7.47, "lower_mark_eV": -9.8, "upper_mark_eV": -4.8}, "Sn 5p": {"electrons_per_atom": 3.5, "centre_eV": -2.24, "lower_mark_eV": -5.2, "upper_mark_eV": -1.0}, "Ge 4s": {"electrons_per_atom": 1.6, "centre_eV": -8.41, "lower_mark_eV": -9.9, "upper_mark_eV": -5.2}, "Ge 4p": {"electrons_per_atom": 3.6, "centre_eV": -2.23, "lower_mark_eV": -4.9, "upper_mark_eV": -1.0}}, "states_at_the_fermi_level_per_eV_per_atom": 0.33, "mean_states_per_eV_per_atom_in_ranges_from_the_fermi_level": {"−1.5 to 0 eV": 0.35, "−0.3 to 0 eV": 0.26, "0 to 0.3 eV": 0.51, "0 to 1.5 eV": 0.6}, "shares_at_the_fermi_level_percent": {"Sr 4d": 55, "Ge 4p": 16, "Sn 5p": 16, "Ge 4s": 2, "Sn 5s": 2, "the rest": 9}, "states_at_the_fermi_level_per_eV_per_atom_of_its_element": {"Sr 4d": 0.36, "Sn 5s": 0.03, "Sn 5p": 0.2, "Ge 4s": 0.032, "Ge 4p": 0.21}}, "structure": {"cell": {"a": 6.397, "b": 4.347, "c": 9.499, "beta": 105.3}, "sites": [["Sr", "2e", 0.1956, 0.25, 0.4261], ["Sr", "2e", 0.7142, 0.25, 0.9378], ["Sn", "2e", 0.6376, 0.25, 0.2853], ["Ge", "2e", 0.1352, 0.25, 0.7878]], "relaxed_in": "r²SCAN", "starting_structure": "a calculated one from the Alexandria database"}, "ground_state": {"method": "r²SCAN", "program": "our DFT code", "energy_above_hull_meV_per_atom": 14, "magnetic_order": "none"}, "notes_on_the_results": {"notes": ["Within 1.5 eV of the Fermi level the density of states, per eV and atom and averaged over about 0.1 eV, is highest (0.70) at +0.50 eV. Within 1.5 eV of the Fermi level it is lowest (0.17) at −0.45 eV."]}, "run_times": {"this_property": ["Our DFT code, r²SCAN single point with density of states, 2 runs (8 atoms, 192 k-points, 1,155-point k-mesh for the density of states): 35 to 40 s each on 16 vCPUs (AMD EPYC).", "Of these, the runs added for the analysis of the shells (methods run: r²SCAN) used 11 vCPU-minutes.", "Of these, the runs added for the analysis of the Fermi level (methods run: r²SCAN) used 9.3 vCPU-minutes.", "A calculation may also rest on runs that weren't added for it."]}}